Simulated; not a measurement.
{"formula": "CoRe2O8·4H2O", "space_group": "P-1", "property": "magnetic ground state among collinear orders", "method": {"name": "r²SCAN+U+rVV10 (U = 2.3 eV on Co)", "program": "dft", "known_error": "On oxides and halides with a U in our tests, it told rightly whether a magnet has a net moment or is an antiferromagnet in 158 of 184, missed measured ordered moments by 0.3 μB on average, and gave an order to 10 of 11 that really have none. Its competing phases and elements may have used any of our builds. Put on one zero, their energies agreed within 0.13 meV per atom in nine of ten, but about one magnetic run in fifty ended in another state."}, "notes": ["The moments are spins alone, and a site's is that within a sphere whose radius is about 0.4 of its atom's shortest bond.", "The values with spin–orbit coupling rest on a further run, with no atom moved and the spins started along c. All the others leave it out.", "In our tests on oxides, the gap in r²SCAN with a U missed measured ones by 0.5 eV on average, and was about as often too wide as too narrow."], "caution": "Some of these results are doubtful; see the notes after them.", "structure": {"cell": {"a": 6.842, "b": 6.263, "c": 6.992, "alpha": 65.76, "beta": 70.64, "gamma": 71.7}, "sites": [["Co", "1a", 0, 0, 0], ["Re", "2i", 0.4283, 0.6706, 0.709], ["O", "2i", 0.0215, 0.3389, 0.776], ["O", "2i", 0.1358, 0.0799, 0.1779], ["O", "2i", 0.2968, 0.8986, 0.814], ["O", "2i", 0.3053, 0.3158, 0.3866], ["O", "2i", 0.3251, 0.7148, 0.4985], ["O", "2i", 0.3946, 0.3994, 0.9079], ["H", "2i", 0.1294, 0.3347, 0.6442], ["H", "2i", 0.0988, 0.5356, 0.2677], ["H", "2i", 0.1988, -0.045, 0.2935], ["H", "2i", 0.2369, 0.1834, 0.0883]], "relaxed_in": "r²SCAN+U+rVV10 (U = 2.3 eV on Co)", "starting_structure": "a calculated one from the Materials Project"}, "values": {"magnetic_order": "ferromagnetic", "kind_of_order_is_decided_in_this_method": false, "net_moment_μB_per_formula_unit": 3.0, "magnetisation_T": 0.14, "site_moments_μB": {"Co": 2.63}, "with_spin_orbit": {"sizes_of_spin_moments_μB": {"Co": 2.63}, "net_spin_moment_μB_per_formula_unit": 3.0}, "without_it_on_the_same_k_points": {"sizes_of_spin_moments_μB": {"Co": 2.63}, "net_spin_moment_μB_per_formula_unit": 3.0}, "list_of_orders": [{"order": "spins opposed in all of the Co–Co pairs at 6.26 Å, none at 6.84 Å and all at 6.99 Å", "energy_meV_per_magnetic_atom": -0.1}, {"order": "spins opposed in all of the Co–Co pairs at 6.26 Å, all at 6.84 Å and all at 6.99 Å", "energy_meV_per_magnetic_atom": -0.1}, {"order": "spins opposed in none of the Co–Co pairs at 6.26 Å, all at 6.84 Å and all at 6.99 Å", "energy_meV_per_magnetic_atom": -0.1}, {"order": "spins opposed in all of the Co–Co pairs at 6.26 Å, none at 6.84 Å and none at 6.99 Å", "energy_meV_per_magnetic_atom": -0.1}, {"order": "parallel spins", "energy_meV_per_magnetic_atom": 0}]}, "ground_state": {"method": "r²SCAN+U+rVV10", "program": "dft", "energy_above_hull_meV_per_atom": 0}, "notes_on_the_results": {"notes": ["By their coarse meshes of k-points, the list's energies can be several meV off.", "The lowest orders that were compared lie within 1 meV per magnetic atom of each other, so in this method the crystal would order only below about 10 K, if at all, unless other pairs of spins couple more strongly.", "The magnetic order is undecided, since the lowest states are too close to rank with confidence. One of them has opposed spins and no net moment, and the values are for another.", "No state is clearly lower than this one, of those found from 13 collinear starts. The list's distances and energies, per Co, are from rougher runs with fewer k-points, on the structure relaxed from parallel spins. With the full k-points, and relaxed only where that promised a gain, the best other state lies 0.1 meV per Co lower. That is so slight that parallel spins are shown by convention. The list leaves out further states, from −0.1 up.", "The electrons with a U may settle in several states, and this is the lowest that a search found in this cell."]}}